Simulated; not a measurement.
{"reaction": "[TiF₅(H₂O)]²⁻ + F⁻ ⇌ [TiF₆]³⁻ + H₂O", "what": "Binding of F⁻, to give Ti(III) with 6 × fluoride, at a net charge of −3", "ligand": {"name": "fluoride", "as_a_neutral_molecule": "HF", "SMILES_without_its_movable_protons,_and_with_its_donors_numbered": "[F-:1]"}, "about": "An equilibrium in water at 25 °C and infinite dilution, of the sort that decides what wet etches, cleans and polishes dissolve and keep in solution. A complex here has one central atom, and is given in its lowest form found, with whatever number of bound waters that has. Ions and ligands are crossed to fill series, so many of these species would really precipitate, polymerise or react further, or form too slowly to be seen, and none of that is considered.", "series": ["Binding of F⁻, to give M(III) with 6 × fluoride, at a net charge of −3", "Binding of L, with a charge of −1, to give Ti(III) with 6 × L, at a net charge of −3", "Binding of F⁻, to give Ti(III) with n × fluoride, at a net charge of +3 − n"], "method": {"solvent": "There are two models of the water, both inside a continuum. The fuller one gives each solute 12 explicit outer waters, beyond any that are bound to its centre. The other has no outer waters. The continuum has no hydrogen bonds, and hydrates small or highly charged ions too weakly, so without outer waters a reaction that neutralises charge is often too favourable by many powers of ten.", "structures": "The learned potential OrbMol-v2, with a cheap continuum and corrections from DFT, searched the number of bound waters, the donors, the protons' places, the shape and the conformation. The lowest forms were then relaxed in B3LYP-D4 by PySCF, in C-PCM water with SMD's radii, with def2-SVP on H to F, def2-TZVP on heavier atoms (less the main groups' f functions), and diffuse functions on N, chalcogens and halogens. They were ranked by their free energy in ωB97M-V, the main method, less 8 kJ/mol for each bound water, which is our estimate of its gain from outer waters. The lowest was given outer waters, as were any close second and any likely form with one or two more bound waters, which may last only among outer ones. The lowest of those was then taken, by that method and the potential's vibrations, or by DFT's own where those were in doubt. It's used in every method. The model with no outer waters uses the form from which that cluster was begun, which needn't be its own lowest. Except under its clusters, a species is described below as it is with no outer waters.", "outer_waters": "The learned potential searched about 250 arrangements of the outer waters on that form, and B3LYP-D4 relaxed the whole of the likeliest cluster in which the solute keeps its protons and ligands. Its vibrations are from one-sided differences of DFT's forces, less the potential's estimate of their anharmonic error. A solute X has the chemical potential of X(H₂O)₁₂, less that of (H₂O)₁₂ at a twelfth of the liquid's concentration. One minimum so stands for the liquid's many arrangements. Bound waters may come off as it relaxes, which leaves more than 12 outer ones, and those further ones are subtracted at water's own chemical potential. The solute's conformation isn't searched again among the waters, so it may keep an inner hydrogen bond that they would really open. A free ligand, or an ion with only water's ligands, usually has the mean of two or three independent searches. Any CCSD(T) value with outer waters is ωB97M-V's, plus what CCSD(T) changes in the reaction without them, in which each proton is for this counted as H₃O⁺ less H₂O. There is none if a species has another form among the waters.", "free_energies": "All methods share the terms for nuclear motion: a rigid rotor with B3LYP-D4's unscaled harmonic vibrations, from differences of its forces, with Grimme's free-rotor entropy for modes under about 100 cm⁻¹. Small imaginary wavenumbers, which waters' nearly free turns often give, count as real. The terms include the spin's multiplicity and the symmetry number, which for a complex and its clusters is that of its donors on the nearest ideal polyhedron, halved if it's chiral and its ligand isn't. A linear complex has the whole molecule's, if that is larger. Other forms, conformers and orbital degeneracy aren't counted. Solutes are at 1 mol/L, and water is the pure liquid.", "stand_ins": "So it searched again, with a closed-shell element standing in for the centre, for the forms and outer waters of [TiF₅(H₂O)]²⁻, and for the forms and outer waters of [TiF₆]³⁻. DFT relaxed both results with the real element, and the second was taken if it was clearly lower or a new form.", "energies": "Final energies are single points by PySCF, in the def2-TZVPD basis with density fitting, in SMD's continuum of water at 25 °C, with SMD18's radii for Br and I and at least 2 Å for each metal. Elements past Kr have def2's scalar-relativistic core potentials, and there is no other relativity, no spin–orbit coupling and no counterpoise correction. The second continuum is C-PCM, with 1.2 times the van der Waals radii (1.32 Å for H, and at least 2.4 Å for metals) and no surface tensions. The values in a vacuum are on the same structures. There most ions with two or more negative charges don't bind their last electrons, which only the basis holds in. Open shells are unrestricted. Several fillings of the centre's open shell were tried where its levels lie close.", "water": "With outer waters, a water molecule's chemical potential is the step from (H₂O)₁₂ to (H₂O)₁₃, by the means of about 16 searches of each. Without them, it's that of one molecule in the continuum, at 55.34 mol/L.", "properties": "Charges, spins and Wiberg's bond orders are of ωB97M-V's orbitals in SMD, in intrinsic atomic orbitals that are built on the free atoms' Hartree–Fock orbitals. The frontier levels are that calculation's too, where the lowest empty one is often a diffuse state, and the dipole is about the centre of mass.", "tests": "Of 464 species that were searched again with twice the starts, 13 came out over 14 kJ/mol lower with outer waters, which is 2.5 powers of ten in a constant, and 13 as much higher. The largest fall was 25 kJ/mol. Of 925 searches of outer waters on ions that had several, 1 ended over 25 kJ/mol above their middle one, or the lower of two. Such a stray is left out, but wouldn't be noticed in a complex with a ligand, which nearly always has only one. In 189 reactions with no outer waters, ωB97M-V/def2-QZVPPD was 2.9 kJ/mol from the main method on average (4.2% of their free energies' mean size). In 189 reactions with no outer waters, ωB97M-V by Psi4 was 0.9 kJ/mol from the main method on average (1.3% of their free energies' mean size).", "runs": "The runs below include those on rival forms, whose warnings needn't apply to the forms that are used."}, "results": [{"model": "with 12 outer waters", "equation": "[TiF₅(H₂O)]²⁻ + F⁻ ⇌ [TiF₆]³⁻ + H₂O", "known_error": "Against 553 binding constants that were measured, or follow from measured constants, ωB97M-V's values with 12 outer waters were 2.5 powers of ten off on average (50% of their mean size), with a mean error of +1.8. The other methods' average misses were: PBE0-D3(BJ) 3.3, r²SCAN-D4 2.9, CCSD(T) 2.5 (on 131). Between like-charged cases that differ only in the ion or the ligand, the 2741 changes were off by 67% of their measured mean size, and 92% of the 1754 of a power of ten or more had the right sign. Within one oxidation state, the 2708 changes were off by 67% of their measured mean size, and 92% of the 1736 of a power of ten or more had the right sign. The check of ωB97M-V, whose marks were 2 powers of ten, 50% and 85%, was missed. For the 270 with a ligand that we class, like this one, as binding by one donor, the mean error was +0.3, with a standard deviation of 1.9. For the 44 with this ligand, the mean error was +0.1, with a standard deviation of 1.5. Too few have this case's charges or this ion to give an error for those.", "scatter": "Independent searches of one solute's outer waters scatter by about 6 kJ/mol, which here is a standard deviation of about 1.5 in the value.", "log₁₀ K of binding": {"ωB97M-V": -1.6, "PBE0-D3(BJ)": -1.2, "r²SCAN-D4": -1.7}, "agreement": "The 3 methods agree in sign, and span 0.5, or 31% of ωB97M-V's value. They share the structures and the model of the water, whose errors aren't in that spread."}, {"model": "with no outer waters", "equation": "[TiF₅(H₂O)]²⁻ + F⁻ ⇌ [TiF₆]³⁻ + H₂O", "known_error": "Against 553 binding constants that were measured, or follow from measured constants, ωB97M-V's values with no outer waters were 9.3 powers of ten off on average (185% of their mean size), with a mean error of +9.3. The other methods' average misses were: PBE0-D3(BJ) 10.0, r²SCAN-D4 10.1, LC-ωPBE-D3(BJ) 10.4, CCSD(T) 9.1 (on 188). Between like-charged cases that differ only in the ion or the ligand, the 2741 changes were off by 121% of their measured mean size, and 93% of the 1754 of a power of ten or more had the right sign. Within one oxidation state, the 2708 changes were off by 120% of their measured mean size, and 93% of the 1736 of a power of ten or more had the right sign. The check of ωB97M-V, whose marks were 2 powers of ten, 50% and 85%, was missed. For the 270 with a ligand that we class, like this one, as binding by one donor, the mean error was +6.9, with a standard deviation of 5.1. For the 44 with this ligand, the mean error was +14.4, with a standard deviation of 3.7. Too few have this case's charges or this ion to give an error for those.", "log₁₀ K of binding": {"ωB97M-V": 6.4, "PBE0-D3(BJ)": 5.9, "r²SCAN-D4": 6.6, "LC-ωPBE-D3(BJ)": 5.7}, "agreement": "The 4 methods agree in sign, and span 0.9, or 14% of ωB97M-V's value. They share the structures and the model of the water, whose errors aren't in that spread.", "in_another_continuum": {"ωB97M-V in C-PCM": 5.3}}], "free_energy's_parts_kJ_per_mol": {"ωB97M-V energy in a vacuum": 575.0, "ωB97M-V SMD solvation": -615.2, "B3LYP-D4 nuclear motion, with spin and symmetry": 3.6, "total with no outer waters": -36.6, "ωB97M-V change to the model with outer waters": 45.6, "total with 12 outer waters": 9.0}, "species": [{"species": "[TiF₅(H₂O)]²⁻", "spin": "doublet", "spins_tried": ["doublet"], "ωB97M-V_⟨S²⟩": 0.751, "coordination_number": 6, "shape": "octahedral", "opposite_each_other": ["F and F", "F and F", "F and H₂O"], "bonds_to_the_centre": [{"donor": "F", "B3LYP-D4_lengths_Å": [1.926, 1.928, 1.971, 2.009, 2.009], "ωB97M-V_bond_orders": [0.55, 0.55, 0.49, 0.42, 0.42]}, {"donor": "H₂O", "B3LYP-D4_lengths_Å": [2.291], "ωB97M-V_bond_orders": [0.22]}], "ωB97M-V_charges_e": {"Ti": 1.44, "F, on average": -0.71, "H₂O": 0.11}, "ωB97M-V_spin_on_the_centre": 0.94, "most_positive_proton": {"on": "O", "ωB97M-V_charge_e": 0.424, "B3LYP-D4_bond_length_Å": 0.971}, "ωB97M-V_levels_eV": {"highest filled": -6.617, "lowest empty": 0.879}, "ωB97M-V_dipole_D": 9.33, "ωB97M-V_SMD_solvation_energy_kJ_per_mol": -946.9, "B3LYP-D4_zero_point_energy_kJ_per_mol": 84.4, "symmetry_number": 4, "searched": {"relaxations by the learned potential": 352, "constitutions ranked by DFT": 6, "forms that DFT began to relax": 18}, "other_forms": [{"form": "[TiF₅]²⁻", "spin": "doublet", "shape": "trigonal bipyramidal", "donors": {"F": 5}, "free_energy_above_it_with_no_outer_waters_kJ_per_mol": {"ωB97M-V": 7.8, "PBE0-D3(BJ)": -0.4, "r²SCAN-D4": 6.0, "LC-ωPBE-D3(BJ)": 1.3}}], "its_clusters_with_outer_waters": [{"hydrogen_bonds_given_to_the_outer_waters": 2, "hydrogen_bonds_taken_from_them": 9, "ωB97M-V_charge_on_them_e": -0.4, "B3LYP-D4_bonds_to_the_centre_Å": {"F": [1.897, 1.992, 1.994, 1.997, 2.032], "H₂O": [2.183]}, "ωB97M-V_chemical_potential_less_that_with_no_outer_waters_kJ_per_mol": -62.2}]}, {"species": "F⁻", "spin": "singlet", "ωB97M-V_most_negative_donor's_charge_e": -1.0, "ωB97M-V_levels_eV": {"highest filled": -10.196, "lowest empty": 3.901}, "ωB97M-V_dipole_D": 0.0, "ωB97M-V_SMD_solvation_energy_kJ_per_mol": -358.7, "B3LYP-D4_zero_point_energy_kJ_per_mol": 0.0, "symmetry_number": 1, "its_clusters_with_outer_waters": [{"hydrogen_bonds_given_to_the_outer_waters": 0, "hydrogen_bonds_taken_from_them": 5, "ωB97M-V_charge_on_them_e": -0.36, "ωB97M-V_chemical_potential_less_that_with_no_outer_waters_kJ_per_mol": -73.5}, {"hydrogen_bonds_given_to_the_outer_waters": 0, "hydrogen_bonds_taken_from_them": 4, "ωB97M-V_charge_on_them_e": -0.35, "ωB97M-V_chemical_potential_less_that_with_no_outer_waters_kJ_per_mol": -68.4}, {"hydrogen_bonds_given_to_the_outer_waters": 0, "hydrogen_bonds_taken_from_them": 4, "ωB97M-V_charge_on_them_e": -0.33, "ωB97M-V_chemical_potential_less_that_with_no_outer_waters_kJ_per_mol": -70.5}]}, {"species": "[TiF₆]³⁻", "spin": "doublet", "spins_tried": ["doublet"], "ωB97M-V_⟨S²⟩": 0.751, "coordination_number": 6, "shape": "octahedral", "bonds_to_the_centre": [{"donor": "F", "B3LYP-D4_lengths_Å": [1.95, 1.95, 2.033, 2.034, 2.035, 2.035], "ωB97M-V_bond_orders": [0.52, 0.52, 0.4, 0.4, 0.4, 0.4]}], "ωB97M-V_charges_e": {"Ti": 1.45, "F, on average": -0.74}, "ωB97M-V_spin_on_the_centre": 0.93, "ωB97M-V_levels_eV": {"highest filled": -6.151, "lowest empty": 1.079}, "ωB97M-V_dipole_D": 0.0, "ωB97M-V_SMD_solvation_energy_kJ_per_mol": -1890.0, "B3LYP-D4_zero_point_energy_kJ_per_mol": 24.1, "B3LYP-D4_symmetric_stretch_of_the_bonds_to_the_centre_cm⁻¹": 467, "symmetry_number": 24, "searched": {"relaxations by the learned potential": 352, "constitutions ranked by DFT": 2, "forms that DFT began to relax": 3}, "B3LYP-D4_harmonic_wavenumbers_cm⁻¹": "120 149 156 164 169 194 228 246 250 327 341 386 390 445 467", "B3LYP-D4_atoms_Å": "Ti 0.000 0.000 0.000; F -1.783 0.565 -0.550; F 0.573 -0.127 -1.947; F -0.573 0.127 1.947; F 1.783 -0.565 0.550; F -0.588 -1.948 -0.051; F 0.588 1.948 0.051", "its_clusters_with_outer_waters": [{"hydrogen_bonds_given_to_the_outer_waters": 0, "hydrogen_bonds_taken_from_them": 10, "ωB97M-V_charge_on_them_e": -0.69, "B3LYP-D4_bonds_to_the_centre_Å": {"F": [1.921, 1.963, 1.997, 2.032, 2.032, 2.049]}, "ωB97M-V_chemical_potential_less_that_with_no_outer_waters_kJ_per_mol": -96.4}], "the_first_cluster's_B3LYP-D4_atoms_Å": "Ti 0.000 0.000 0.000; F -1.534 1.041 -0.505; F 0.869 0.425 -1.787; F -0.830 -0.444 1.801; F 1.590 -1.004 0.562; F -0.768 -1.659 -0.803; F 0.836 1.680 0.823; O -4.472 0.728 2.312; H -4.440 0.866 1.334; H -3.634 1.135 2.638; O -1.967 1.573 3.161; H -1.609 2.376 2.720; H -1.503 0.833 2.702; O -0.726 3.606 1.687; H -0.184 4.217 2.207; H -0.092 2.923 1.345; O -3.108 -1.731 2.349; H -3.712 -0.953 2.361; H -2.226 -1.321 2.180; O 2.071 2.628 -2.613; H 1.586 1.808 -2.341; H 2.655 2.342 -3.331; O 3.182 2.583 -0.027; H 2.955 2.701 -0.976; H 2.322 2.288 0.360; O 3.192 -0.751 -2.545; H 3.683 -0.561 -1.718; H 2.302 -0.384 -2.346; O -4.905 -1.391 -1.559; H -5.774 -1.703 -1.266; H -4.248 -1.957 -1.067; O -4.218 1.055 -0.424; H -3.235 1.051 -0.481; H -4.497 0.207 -0.841; O 4.091 -0.063 0.080; H 3.228 -0.455 0.338; H 3.890 0.901 0.035; O -3.051 -2.809 -0.196; H -3.170 -2.496 0.734; H -2.183 -2.406 -0.458; O 1.270 -3.389 1.762; H 1.404 -2.527 1.306; H 2.019 -3.933 1.480"}], "run_times": ["a search by a learned potential (OrbMol-v2, with a cheap continuum), with single points and forces by B3LYP-D4 in C-PCM water in PySCF, 2 runs (7 to 9 atoms): 78 to 153 s each on 8 vCPUs (AMD EPYC).", "relaxation of the likeliest forms by B3LYP-D4 in C-PCM water, in PySCF, 4 runs (7 to 9 atoms): 142 to 730 s each on 8 vCPUs (AMD EPYC).", "a search by a learned potential (OrbMol-v2, with a cheap continuum and a closed-shell stand-in for the centre), with single points and forces by B3LYP-D4 in C-PCM water in PySCF, 2 runs (7 to 9 atoms): 61 to 103 s each on 8 vCPUs (AMD EPYC).", "a search by a learned potential (OrbMol-v2, with a cheap continuum), with single points by B3LYP-D4 in C-PCM water in PySCF (3 atoms): 18 s on 8 vCPUs (AMD EPYC).", "relaxation of the likeliest forms by B3LYP-D4 in C-PCM water, in PySCF (3 atoms): 17 s on 4 vCPUs (AMD EPYC).", "vibrations by B3LYP-D4 in C-PCM water, in PySCF, 4 runs (3 to 9 atoms): 5 to 233 s each on 4 vCPUs (AMD EPYC, Intel Xeon).", "def2-TZVPD single points in PySCF, in four functionals in SMD water, and in ωB97M-V also in C-PCM and a vacuum, 7 runs (1 to 9 atoms): 8 to 249 s each on 4 vCPUs (AMD EPYC).", "a search of outer waters by a learned potential (OrbMol-v2, with a cheap continuum), 5 runs (37 to 45 atoms): 409 to 821 s each on 32 vCPUs (AMD EPYC).", "relaxation with outer waters by B3LYP-D4 in C-PCM water, in PySCF, 7 runs (37 to 45 atoms): 219 to 4,217 s each on 16 vCPUs (AMD EPYC, Intel Xeon).", "a search of outer waters by a learned potential (OrbMol-v2, with a cheap continuum), with a closed-shell stand-in for the centre, 2 runs (43 to 45 atoms): 737 to 1,170 s each on 32 vCPUs (AMD EPYC, Intel Xeon).", "vibrations with outer waters by B3LYP-D4 in C-PCM water, in PySCF, 7 runs (37 to 45 atoms): 590 to 1,780 s each on 32 vCPUs (AMD EPYC).", "def2-TZVPD single points in PySCF, in three functionals in SMD water, 2 runs (43 to 45 atoms): 1,007 to 1,068 s each on 16 vCPUs (AMD EPYC).", "single point by B3LYP-D4 in C-PCM water, in PySCF (1 atoms): 10 s on 4 vCPUs (AMD EPYC).", "def2-TZVPD single points in PySCF, in three functionals in SMD water, 3 runs (37 atoms): 510 to 528 s each on 8 vCPUs (AMD EPYC)."]}